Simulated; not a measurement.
{"formula": "MoP", "space_group": "I4_1md", "property": "orbital make-up of the electronic states", "method": {"name": "r²SCAN, with Löwdin's projections of the states", "program": "our DFT code", "known_error": "In our tests on 61 crystals, our DFT code and VASP agreed within 0.05 eV on a centre and 1 point on a share nine times in ten, but another choice of orbitals often changes a share by 10 to 60% of itself, and typically moves a centre by 0.1 eV, or by 0.3 for an early metal's d and 0.7 for a metal's p."}, "notes": ["Our DFT code projects the states on free atoms' orbitals, made orthogonal by Löwdin's method, and our own script averages over energy, so counts and shares are approximate.", "A shell's centre is the mean energy of the middle 80% of its filled states, over all its element's atoms, and its marks are the means around their 10% and 90% points. Its count includes its share of the bonds, so a formally empty shell has one too.", "Energies are from the Fermi level, and states are counted down to −17 eV. A shell may have gaps between its marks, so its centre is a mean and needn't be a level. Weight in a distant band can pull a mark far out, and the centre too.", "Densities of states are of both spins, and are converged to about 5%, except beside narrow peaks and in dips. Those at the Fermi level are averaged over about 0.1 eV, so beside a steep edge they take in its tail.", "The rest of the states lies in shells that aren't named, such as most elements' outer s, or in no orbital, as between the atoms. Most metals' empty p shells aren't projected on, so their neighbours' counts and shares take in part of that weight."], "values": {"filled_shells": {"Mo 4d": {"electrons_per_atom": 5.5, "centre_eV": -3.43, "lower_mark_eV": -8.0, "upper_mark_eV": -0.7}, "P 3p": {"electrons_per_atom": 3.4, "centre_eV": -4.95, "lower_mark_eV": -7.1, "upper_mark_eV": -2.6}}, "states_at_the_fermi_level_per_eV_per_atom": 0.59, "mean_states_per_eV_per_atom_in_ranges_from_the_fermi_level": {"−1.5 to 0 eV": 0.38, "−0.3 to 0 eV": 0.52, "0 to 0.3 eV": 0.58, "0 to 1.5 eV": 0.52}, "shares_at_the_fermi_level_percent": {"Mo 4d": 87, "P 3p": 8, "the rest": 5}, "states_at_the_fermi_level_per_eV_per_atom_of_its_element": {"Mo 4d": 1.04, "P 3p": 0.093}}, "structure": {"cell": {"a": 3.211, "c": 11.209}, "sites": [["Mo", "4a", 0, 0, 0], ["P", "4a", 0, 0, 0.4178]], "relaxed_in": "r²SCAN", "starting_structure": "a calculated one from the Alexandria database"}, "ground_state": {"method": "r²SCAN", "program": "our DFT code", "energy_above_hull_meV_per_atom": 46, "magnetic_order": "none"}, "notes_on_the_results": {"notes": ["Within 1.5 eV of the Fermi level the density of states, per eV and atom and averaged over about 0.1 eV, is highest (0.80) at the upper end of that range. Within 1.5 eV of the Fermi level it is lowest (0.13) at −1.25 eV.", "The remaining notes are on the crystal's structure and ground state.", "The crystal lies 46 meV per atom above another structure of this formula, a measured one (COD 1539074) in space group P-6m2."]}, "run_times": {"this_property": ["Our DFT code, r²SCAN single point with density of states (4 atoms, 12×12×12 k-mesh, 21×21×21 k-mesh for the density of states): 41 s on 4 vCPUs (AMD EPYC)."]}}